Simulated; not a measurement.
{"formula": "Li2BiNpTe4", "space_group": "P2/m", "property": "Bader charges", "method": {"name": "r²SCAN+rVV10, with Bader's analysis of the density", "program": "our DFT code", "known_error": "In our tests on over 100 crystals, our DFT code's and VASP's mean charges of an element differed by 0.01 e in the median, and by about 0.3 e at most, in perchlorates, where our DFT code's match a calculation with all the electrons."}, "notes": ["Sites are numbered by element in the order of the structure's list, and are given only where an element's atoms differ by 0.05 e or more.", "A Bader charge is not an oxidation state: in a salt it's usually smaller, and in an alloy it also counts how the atoms share the space.", "Our own script averages the atoms' charges, and gives any maximum of the density on a bond between two like atoms of a non-metal or metalloid to those atoms.", "The values leave out spin–orbit coupling.", "The remaining notes are on the crystal's structure and ground state.", "A partly filled 5f shell has several states in r²SCAN, and a calculation can end in one that is up to 0.1 eV per atom above the lowest, with another gap and another ranking of the magnetic orders.", "The ground state's moments on neptunium are the spins alone, without the orbital moments that spin–orbit coupling brings. The real moments on neptunium, and their order, may be quite different, or they may vanish.", "The ground state's band edges weren't searched for again with spin–orbit coupling, so its gap with that may be too wide. The ground state's two gaps alone don't show whether spin–orbit coupling has inverted the bands.", "With moments on an open 5f shell, the gap in r²SCAN+rVV10 was typically one to two thirds of HSE06's in our tests, both without spin–orbit coupling, which may narrow them.", "With spin–orbit coupling a gap in r²SCAN+rVV10 is usually too narrow, unless the bands are inverted, so it needn't be nearer the real one than the gap without.", "r²SCAN+rVV10 can choose the wrong magnetic order, or give one to a crystal that really has none."], "structure": {"cell": {"a": 7.518, "b": 4.405, "c": 7.616, "beta": 109.85}, "sites": [["Li", "1a", 0, 0, 0], ["Li", "1f", 0, 0.5, 0.5], ["Bi", "1e", 0.5, 0.5, 0], ["Np", "1g", 0.5, 0, 0.5], ["Te", "2m", 0.2371, 0, 0.7476], ["Te", "2n", 0.237, 0.5, 0.2443]], "relaxed_in": "r²SCAN+rVV10", "starting_structure": "a calculated one from the Alexandria database"}, "values": {"mean_charges_e": {"Li": 0.9, "Bi": 0.87, "Np": 1.66, "Te": -1.08}, "charges_of_unlike_sites_e": {"Te1": -1.02, "Te2": -1.15}, "mean_basin_volumes_Å3": {"Li": 4.3, "Bi": 26.0, "Np": 23.6, "Te": 44.7}}, "ground_state": {"method": "r²SCAN+rVV10", "program": "our DFT code", "energy_above_hull_meV_per_atom": 11, "magnetic_order": "antiferromagnetic"}, "run_times": {"this_property": ["Our DFT code, r²SCAN+rVV10 single point with Bader charges (32 atoms, 54 k-points, spin-polarised): 4.6 min on 16 vCPUs (Intel Xeon)."]}}